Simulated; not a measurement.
{"formula": "NaAcSe2", "space_group": "I4_1/amd", "property": "relaxed structure and formation energy", "method": {"name": "r²SCAN+rVV10", "program": "dft", "known_error": "On compounds with a large volume per atom in our tests, it missed measured formation enthalpies by 0.06 eV per atom and volumes by 1.7% on average."}, "notes": ["A learned potential took the relaxation's first steps, and DFT finished it. No distortion of lower symmetry was looked for, except any that an order of spins or orbitals brings, so the crystal may be unstable against one.", "The values with spin–orbit coupling rest on a further run, with no atom moved. All the others leave it out.", "The hull is built from a list of measured and predicted phases of these elements, in the same method. Most of those were relaxed by a learned potential and then loosely by DFT, which in a few left the potential's cell as it was.", "The formation energy is relative to bcc Na, fcc Ac and trigonal Se.", "Actinium has no stable isotope, so this crystal is radioactive.", "The gap in r²SCAN+rVV10 is typically 20 to 30% too narrow, by our tests."], "values": {"formation_energy_eV_per_atom": -2.0, "energy_above_hull_meV_per_atom": 0, "cohesive_energy_eV_per_atom": 4.59, "band_gap_eV": 2.63, "gap_is_direct": false, "least_direct_gap_eV": 2.74, "density_g_per_cm3": 5.6, "volume_Å3_per_atom": 30.27, "magnetic_order": "none", "formation_energy_with_spin_orbit_eV_per_atom": -1.997, "band_gap_with_spin_orbit_eV": 2.55, "least_direct_gap_with_spin_orbit_eV": 2.6, "dimensions_of_bonding": 3, "is_polar": false, "nearest_neighbours_Å": {"Ac–Se": 3.09, "Na–Se": 3.09}, "neighbours": {"Na": "6 Se (4 at 3.09 and 2 at 3.24 Å) [NaSe₆ octahedron]", "Ac": "6 Se (4 at 3.09 and 2 at 3.10 Å) [AcSe₆ octahedron]", "Se": "3 Na (2 at 3.09 and 1 at 3.24 Å) and 3 Ac (2 at 3.09 and 1 at 3.10 Å)"}, "lowest_mixture_of_other_formulas": [{"formula": "NaAc5Se8", "space_group": "I-4", "share_of_atoms": 0.7, "formation_energy_eV_per_atom": -2.303, "structure_is_from": "Alexandria"}, {"formula": "Na2Se", "space_group": "Fm-3m", "share_of_atoms": 0.3, "formation_energy_eV_per_atom": -1.253, "structure_is_from": "the Materials Project"}], "energy_above_that_mixture_meV_per_atom": -11}, "structure": {"origin_choice": 2, "cell": {"a": 6.18, "c": 12.679}, "sites": [["Na", "4a", 0, 0.75, 0.125], ["Ac", "4b", 0, 0.25, 0.375], ["Se", "8e", 0, 0.25, 0.1305]], "relaxed_in": "r²SCAN+rVV10", "before_relaxation": {"source": "a guess, made by putting other elements into another crystal's structure, and relaxing or resizing it with learned potentials", "space_group": "I4_1/amd", "origin_choice": 2, "cell": {"a": 6.195, "c": 12.479}, "sites": [["Na", "4a", 0, 0.75, 0.125], ["Ac", "4b", 0, 0.25, 0.375], ["Se", "8e", 0, 0.25, 0.1265]]}}, "notes_on_the_results": {"notes": ["Through its 6 Se, Na shares edges with 4 Na and 8 Ac, and corners with 4 Na (Na–Se–Na 177°) and 2 Ac. Through its 6 Se, Ac shares edges with 8 Na and 4 Ac, and corners with 2 Na and 4 Ac (Ac–Se–Ac 177°).", "Another structure of this formula, one built by analogy with a form of NaLaSe₂, in space group R-3m, is level with the crystal, and has nearly the same volume.", "The relaxed crystal is itself among the listed phases, one built by analogy with a form of NaLaS₂.", "No moments survive from a start with parallel spins.", "The band gap is indirect, from a point near k = (0.48, 0.48, 0) to the zone-boundary point k = (0, 0, 1). The least direct gap lies at Γ. Here k is in the reciprocal axes of the conventional cell."]}, "run_times": {"relaxation_and_ground_state": ["The learned potential PET-MAD, first guess at the structure, which DFT may not use (8 atoms): 22 s on 4 vCPUs (AMD EPYC).", "r²SCAN+rVV10 single point, 3 runs (8 atoms): from 23 s (32 k-points) to 66 s (36 k-points, spin-polarised) on 4 vCPUs (Intel Xeon), summing to 2.2 min.", "r²SCAN+rVV10 relaxation (8 atoms, 36 k-points, 7 steps): 1.8 min on 4 vCPUs (Intel Xeon).", "r²SCAN+rVV10 single point with band energies, 3 runs (8 atoms, 36 k-points): from 25 s (bands at 10 k-points) to 41 s (bands at 51 k-points) on 4 vCPUs (Intel Xeon), summing to 94 s.", "r²SCAN+rVV10+SOC single point with band energies (8 atoms, 32 k-points, bands at 9 k-points): 45 s on 16 vCPUs (Intel Xeon).", "Together these used 36 vCPU-minutes."]}}